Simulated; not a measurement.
{"reaction": "BiH2 → BiH + H", "what": "Loss of H from bismuth dihydride as a radical, in the gas", "about": "Each species is calculated as one uncharged molecule in vacuum, in its lowest form found, whatever its form in a real solid, liquid or vapour. Molecules are chosen to fill series, and some have never been made.", "series": ["Loss of H from MH2 as a radical, in the gas", "Loss of X from BiX2 as a radical, in the gas", "Loss of H from BiHₙ as a radical, in the gas"], "method": {"program": "The DFT code, in Gaussian basis sets, with all electrons and scalar relativity (X2C).", "structures": "Shapes, conformers and spins were searched with the learned potential OrbMol-v2. The lowest few of each spin were then relaxed in PBE0-D3(BJ), which also gave the harmonic vibrations. That used x2c-TZVPPall on C and H, and the energies' basis on other atoms.", "energies": "Single points on those structures, each with a search for lower electronic states, in x2c-TZVPPall (quadruple zeta from K on) with added diffuse functions, and with no counterpoise correction. Open shells are unrestricted, and so is a singlet where that lowers it. Each species has the spin that is lowest in ωB97M-V, which is the main method. ωB97M(2) is a double hybrid.", "CCSD(T)": "On restricted Hartree–Fock orbitals, in x2c-TZVPPall, plus MP2's change on going to x2c-QZVPPall with added diffuse functions. Hf to Hg instead have cc-pwCVTZ-PP and cc-pwCVQZ-PP, with core potentials. The valence is correlated, with any shells just under it, and the rest is frozen. It isn't extrapolated to a complete basis.", "thermal_terms": "An ideal gas at 1 bar, of rigid rotors with PBE0-D3(BJ)'s unscaled harmonic vibrations. The entropy of modes under about 100 cm⁻¹ is damped by Grimme's formula. Only one conformer counts, so entropies and free energies of floppy molecules are rough. All the methods share these terms, and the spin–orbit shift.", "charges_and_bond_orders": "Intrinsic charges and spin populations come from the DFT code's own form of intrinsic atomic orbitals, and bond orders are Wiberg–Mayer indices in similar orbitals.", "spin_orbit_coupling": "Its shift is that of self-consistent two-component PBE0, in a triple-zeta basis with spin–orbit core potentials on heavy atoms. A light degenerate radical has its first-order lowering instead, and a free F, Cl or Br atom has its hydride's shift plus that lowering (an atom's from the DFT code's built-in PBE atom)."}, "check_against_measurements": "This reaction counts as unchecked, as the check had too few cases like it. On 36 measured main-group bond enthalpies (nearly all to H, halogens or alkyls, and none of them to Ga or In), ωB97M-V is off by a mean of 10 kJ/mol (3.1%), and passes the marks that were set beforehand.", "check_of_the_search": "Of 139 random reactions that were searched again, with 2.5 times the effort and other random starts, 0 of 263 species and 2 of 32 saddles came out over 4 kJ/mol lower. The largest fall in a barrier was 41 kJ/mol (13%). The reaction enthalpies moved by a mean of 0.1 kJ/mol (0.04%). That leaves out 1 whose repeat hadn't ended.", "doubts": ["BiH has a degenerate ground state, whose spin–orbit lowering (about 30 kJ/mol to first order) is treated only roughly, and may be missed in part or wholly. Every method shares that error."], "products_less_reactants": {"enthalpy_at_298_K_kJ_per_mol": {"ωB97M-V": 205.5, "PBE0-D3(BJ)": 199.9, "r²SCAN-D4": 201.8, "ωB97M(2)": 204.0, "CCSD(T)": 203.4}, "agreement": "The 5 values agree on its sign. They span 6 kJ/mol, or 3% of ωB97M-V's.", "its_parts_kJ_per_mol": {"ωB97M-V electronic energy": 252.0, "spin–orbit shift": -35.6, "PBE0-D3(BJ) zero-point energy": -15.6, "heating to 298 K": 4.7}, "PBE0-D3(BJ)_entropy_at_298_K_J_per_mol_K": 87, "ωB97M-V_Gibbs_energy_at_1_bar_kJ_per_mol": {"298 K": 180, "500 K": 161, "700 K": 143}, "D3(BJ)_dispersion's_part_of_PBE0's_value_kJ_per_mol": 1.3}, "the_broken_bond_in_PBE0-D3(BJ)": {"ligand": "H", "distances_Å": {"Bi–H": 1.788}, "bond_order": 0.99, "relaxed_force_constant_N_per_m": 197, "ligand's_intrinsic_charge_e": -0.09, "ligand's_Bader_charge_e": -0.29, "electronic_energy_to_part_the_unrelaxed_fragments_kJ_per_mol": 246, "their_relaxation_afterwards_kJ_per_mol": {"the rest": 0, "the ligand": 0}}, "ceilings_on_the_rate": {"method": "A rough ceiling, as no path was searched: the equilibrium constant, times the rate at which the two products would rejoin if every collision of hard spheres 5 Å across did so, and at most kT/h. A barrier to rejoining, a change of spin or the need to line up makes the real rate lower, perhaps by powers of ten. It's the forward rate alone, in the high-pressure limit, so a small molecule at a reactor's pressure can be far slower, and a surface far faster. The rates aren't checked against measurements, and an error of 10 kJ/mol changes one 8-fold at 300 °C. The methods share their entropies, whose error can be tenfold too, and isn't in the spread.", "200 °C": {"log10_of_the_rate_per_s": {"ωB97M-V": -7.5, "PBE0-D3(BJ)": -6.9, "r²SCAN-D4": -7.1, "ωB97M(2)": -7.4, "CCSD(T)": -7.3}, "spread_across_methods_in_powers_of_ten": 0.6, "in_ωB97M-V": {"set_by": "the products' parting", "ΔH_kJ_per_mol": 208, "log10_of_the_prefactor_of_exp(−ΔH/RT)_per_s": 15.4}}, "300 °C": {"log10_of_the_rate_per_s": {"ωB97M-V": -3.6, "PBE0-D3(BJ)": -3.0, "r²SCAN-D4": -3.2, "ωB97M(2)": -3.4, "CCSD(T)": -3.4}, "spread_across_methods_in_powers_of_ten": 0.5, "in_ωB97M-V": {"set_by": "the products' parting", "ΔH_kJ_per_mol": 209, "log10_of_the_prefactor_of_exp(−ΔH/RT)_per_s": 15.5}}, "400 °C": {"log10_of_the_rate_per_s": {"ωB97M-V": -0.8, "PBE0-D3(BJ)": -0.3, "r²SCAN-D4": -0.5, "ωB97M(2)": -0.6, "CCSD(T)": -0.6}, "spread_across_methods_in_powers_of_ten": 0.4, "in_ωB97M-V": {"set_by": "the products' parting", "ΔH_kJ_per_mol": 209, "log10_of_the_prefactor_of_exp(−ΔH/RT)_per_s": 15.5}}}, "species": [{"species": "BiH2", "name": "bismuth dihydride", "formula": "H2Bi", "spin": "doublet", "⟨S²⟩_in_ωB97M-V": 0.753, "starts_relaxed": {"by the learned potential": 8, "by DFT, until clearly higher": 3}, "in_PBE0-D3(BJ)": {"bonds_to_the_centre": [{"ligand": "H", "count": 2, "distances_Å": {"Bi–H": 1.788}, "bond_order": 0.99, "relaxed_force_constant_N_per_m": 197, "ligand's_intrinsic_charge_e": -0.09}], "angles_degrees": {"H–Bi–H": [90]}, "centre's_charge_e": {"intrinsic": 0.19, "Bader": 0.57}, "centre's_intrinsic_spin_population": 1.06, "dipole_moment_D": 0.89, "highest_filled_level_eV": -6.08, "orbital_gap_eV": 3.09, "zero_point_energy_kJ_per_mol": 26.5, "entropy_at_298_K_J_per_mol_K": 243, "strongest_harmonic_infrared_bands_[cm⁻¹,km/mol]": [[773, 23], [1827, 461]], "atoms_Å": "Bi 0.000 0.000 0.000; H -1.733 -0.134 -0.418; H 0.311 -1.560 -0.816"}}, {"species": "BiH", "name": "bismuth monohydride", "formula": "HBi", "spin": "triplet", "⟨S²⟩_in_ωB97M-V": 2.005, "spins_tried": ["singlet", "triplet"], "starts_relaxed": {"by the learned potential": 18, "by DFT, until clearly higher": 2}, "in_PBE0-D3(BJ)": {"bonds_to_the_centre": [{"ligand": "H", "count": 1, "distances_Å": {"Bi–H": 1.792}, "bond_order": 0.99, "relaxed_force_constant_N_per_m": 194, "ligand's_intrinsic_charge_e": -0.09}], "centre's_charge_e": {"intrinsic": 0.09, "Bader": 0.29}, "centre's_intrinsic_spin_population": 2.06, "dipole_moment_D": 0.66, "highest_filled_level_eV": -6.15, "orbital_gap_eV": 3.42, "zero_point_energy_kJ_per_mol": 10.8, "entropy_at_298_K_J_per_mol_K": 214, "strongest_harmonic_infrared_bands_[cm⁻¹,km/mol]": [[1811, 232]], "atoms_Å": "Bi 0.000 0.000 0.000; H -0.210 0.771 1.604"}}, {"species": "H", "name": "hydrogen atom", "formula": "H", "smiles": "[H]", "spin": "doublet", "⟨S²⟩_in_ωB97M-V": 0.75}], "run_times": ["search over shapes, conformers and spins, with the learned potential OrbMol-v2, 2 runs (2 to 3 atoms): 12 to 14 s each on 4 vCPUs (AMD EPYC).", "PBE0-D3(BJ) relaxations and vibrations, in the DFT code, 3 runs (1 to 3 atoms): 4 to 92 s each on 4 vCPUs (AMD EPYC, Intel Xeon).", "single points in four functionals, with PBE0's charges and bond orders, in the DFT code, 3 runs (1 to 3 atoms): 7 to 35 s each on 4 vCPUs (AMD EPYC, Intel Xeon).", "PBE0 single points without and with spin–orbit coupling, in the DFT code, 3 runs (1 to 3 atoms): 3 to 5 s each on 4 vCPUs (AMD EPYC).", "CCSD(T) in a triple-zeta basis, and MP2 in a quadruple-zeta one, in the DFT code, 3 runs (1 to 3 atoms): 2 to 8 s each on 4 vCPUs (AMD EPYC).", "PBE0-D3(BJ) single points of the two unrelaxed fragments, in the DFT code (2 atoms): 5 s on 4 vCPUs (AMD EPYC)."]}